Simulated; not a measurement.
{"step": "SiOC(CH3)(CHC(CH3)(O))* → acac* + Si*", "abbreviations": {"acac": "acetylacetonate, C5H7O2"}, "face": "Ru(10-11)", "about": "Part of a network of reactions for the thermal atomic layer deposition of Ru on itself. The slab was cut from the crystal at rev-vdW-DF2's lattice (a = 2.711, c = 4.276 Å), and is 6.5 Å thick, with its lowest 50% of atoms held. In rev-vdW-DF2 its surface energy is 10% above that of the lowest face that was tried, (0001). In rev-vdW-DF2's tests of this slab with Cl, CO and an adatom, a finer k-mesh than the energies' moved an energy of adsorption by up to 0.02 eV (1.0%), a wider cell (where the site was the same) by 0.008 eV (0.4%), and more held layers by 0.09 eV (4.8%), where the percentages are of those energies' mean size.", "method": "Plane-wave PAW DFT in our DFT code. rev-vdW-DF2 made the structures and vibrations, from starts that learned potentials proposed, and r²SCAN+rVV10, optB88-vdW and RPBE are single points on those structures. optB88-vdW is close kin to rev-vdW-DF2, so their agreement shows little, and RPBE has no dispersion, so it binds large fragments too weakly. A star marks what is adsorbed. Each fragment is alone in its cell on a clean face, where a film that grows is crowded and rough. Energies are electronic, with no zero-point energy unless they say so. The slab is Ru56, with its lowest 28 atoms held, in a cell of 0.93 nm² by 25 Å, with a dipole correction. Its k-mesh is 2×2 shifted for structures and 3×3 for energies, which are extrapolated from a Gaussian smearing of 0.2 eV. Each energy had a search for lower electronic states. rev-vdW-DF2's also tested for a magnet, and the other methods have spin only where it found one. Wavenumbers are with the slab held still, so by the reduced mass the stretch of a bond to one of its atoms is too low, by up to about half where that atom is much the lighter. Reactants and products are each at their lowest found, and apart, from runs that aren't among those timed here. Atoms count as bonded within 1.22 times the sum of their covalent radii plus 0.1 Å, and hollows of different stacking aren't told apart.", "search": "The learned potential PET-MAD began 18 scans and 40 guesses with the bonds half made, and refined the lowest, which it also tried at 24 other places. Another learned potential climbed from 32 copies of the lowest tops. DFT tried 2 of the lowest paths, and a lower one may exist. Moves between sites and conformers are taken to be faster than the step. One calculator jumped between all these structures, which is the likely cause of any warning on its trajectory's energy.", "known_errors": ["Against 15 barriers of small molecules on Ru, Rh, Ir and NiAl, derived from measurements (three are those of functionals that match molecular beams, one of them RPBE), the mean absolute error was 0.41 eV (46% of the mean size) in rev-vdW-DF2, 0.50 (55%) in r²SCAN+rVV10, 0.35 (39%) in optB88-vdW and 0.16 (18%) in RPBE. On average rev-vdW-DF2 put the 7 from the gas 0.56 eV (77%) too low, the 5 splittings on the surface 0.29 eV (31%) too low and the 3 recombinations 0.28 eV (22%) too high. In rev-vdW-DF2, 29 differences between them of over 0.2 eV (0.87 on average) were 58% off, and 86% had the right sign. So rev-vdW-DF2 missed our pass mark (0.2 eV and 25%, with differences under 50% off and 85% right in sign). RPBE met it. Trends between faces are barely tested. No measured case had a halogen, a precursor or a large ligand, or was on Mo or a silicide.", "A random 162 steps were searched again on PET-MAD alone, about three times as hard and from another seed. In rev-vdW-DF2 its top was over 0.1 eV lower (about 14% of a typical barrier) in 24, and that much higher in 11. Only 10 of the lower ones were converged saddles that lead to the products, and those were at most 0.5 eV lower.", "As a test of the program alone, VASP made r²SCAN+rVV10 single points on the same structures for 1099 steps of smaller fragments without spin. Its barriers differed from our DFT code's by a mean 0.004 eV (0.6% of their mean size), and by at most 0.03."], "outcome": "The top is a saddle that was converged on DFT's forces, with a negative curvature along its mode. DFT relaxations from its two sides gave the structures before and after it. Those could stop at 0.05 eV/Å, so either may be a shelf and no true minimum.", "top_above_the_reactants_eV": {"rev-vdW-DF2": 1.0, "r²SCAN+rVV10": 1.06, "optB88-vdW": 0.97, "RPBE": 0.91, "range": "0.15 eV, 15% of their mean size (0.09 eV without RPBE)"}, "reaction_energy_eV": {"rev-vdW-DF2": -0.49, "r²SCAN+rVV10": -0.61, "optB88-vdW": -0.39, "RPBE": -0.3, "range": "0.31 eV, 69% of their mean size (0.22 eV without RPBE)", "signs": "agree"}, "rates": {"about": "By transition-state theory, at kT/h over the highest in free energy of the top and the two sides, with no tunnelling, diffusion or count of equivalent paths. Where two fragments meet, a constant is per site, and is to be multiplied by both coverages. The adsorbate's atoms vibrate harmonically on a rigid slab, with imaginary modes and those under 50 cm⁻¹ raised to that, which understates the entropy of what is loosely bound.", "°C": [200, 300, 400], "forward": {"rev-vdW-DF2_zero_point_change_to_the_top_eV": -0.02, "rev-vdW-DF2_prefactor_over_the_top_at_300_°C_per_s": "3.0e+13", "log10_rate_constant_per_s": {"rev-vdW-DF2": [2.9, 4.8, 6.1], "r²SCAN+rVV10": [2.4, 4.4, 5.8], "optB88-vdW": [3.2, 5.1, 6.4], "RPBE": [3.9, 5.6, 6.8], "range": [1.5, 1.2, 1.0], "range_without_RPBE": [0.8, 0.7, 0.6]}}, "backward": {"rev-vdW-DF2_zero_point_change_to_the_top_eV": 0.02, "rev-vdW-DF2_prefactor_over_the_top_at_300_°C_per_s": "7.3e+13", "log10_rate_constant_per_s": {"rev-vdW-DF2": [-2.3, 0.6, 2.6], "r²SCAN+rVV10": [-4.2, -0.9, 1.3], "optB88-vdW": [-0.9, 1.7, 3.6], "RPBE": [0.7, 3.0, 4.7], "range": [4.9, 3.9, 3.4], "range_without_RPBE": [3.3, 2.6, 2.3]}}}, "in_rev-vdW-DF2": {"apart": {"SiOC(CH3)(CHC(CH3)(O))*": "C to 1 Ru (×2); O to 2 Ru; C to 2 Ru; Si to 4 Ru", "acac*": "C to 1 Ru (×3); H to 1 Ru; C to 2 Ru; O to 2 Ru (×2)", "Si*": "Si to 4 Ru"}, "along_the_path": {"before": {"eV_against_the_top_on_the_structures_mesh": -0.67, "parting_O14–Si15_Å": 1.71, "bonded": "C to 1 Ru (×3); O to 1 Ru; Si to 4 Ru"}, "top": {"eV_against_the_top_on_the_structures_mesh": 0.0, "parting_O14–Si15_Å": 2.37, "bonded": "O to 1 Ru (×2); C to 1 Ru (×2); Si to 4 Ru"}, "after": {"eV_against_the_top_on_the_structures_mesh": -0.51, "parting_O14–Si15_Å": 3.22, "bonded": "C to 1 Ru (×3); O to 2 Ru (×2); Si to 4 Ru"}}, "at_the_top": {"bonds_to_the_slab_Å": {"O6–Ru(s)": [2.1], "C7–Ru(s)": [2.21], "C9–Ru(s)": [2.13], "O14–Ru(s)": [2.28], "Si15–Ru(s)": [2.37, 2.39, 2.43, 2.44]}, "own_bonds_Å": {"C1–C5": 1.5, "C5–O6": 1.29, "C5–C7": 1.43, "C7–C9": 1.49, "C9–C10": 1.52, "C9–O14": 1.36}, "bader_charge_e": -0.31, "bader_charges_e": {"C1": 0.01, "C5": 0.73, "O6": -1.1, "C7": -0.15, "C9": 0.49, "C10": 0.02, "O14": -1.03, "Si15": 0.54}, "work_function_eV": {"clean": 5.2, "with_it": 4.26}, "d_band_centre_of_the_bonded_atoms_when_clean_eV": -1.38, "largest_move_of_a_slab_atom_Å": 0.19, "wavenumbers_cm-1": "106i 65 100 125 128 158 179 212 232 250 257 260 290 306 370 392 466 510 550 627 762 878 895 953 979 986 1000 1109 1145 1214 1336 1341 1360 1398 1407 1415 1417 1429 2909 2923 2980 2999 3007 3040 3046", "structure_Å": "C1 0.00 0.00 3.24; H2 0.68 0.82 2.98; H3 0.56 -0.95 3.26; H4 -0.41 0.18 4.25; C5 -1.15 -0.06 2.27; O6 -1.50 1.05 1.72; C7 -1.85 -1.30 2.11; H8 -1.32 -2.13 2.56; C9 -3.32 -1.55 2.13; C10 -3.70 -2.68 3.07; H11 -3.76 -2.29 4.10; H12 -4.68 -3.11 2.81; H13 -2.95 -3.49 3.04; O14 -4.26 -0.57 2.01; Si15 -6.25 -1.66 1.30; Ru(s) -2.77 1.15 0.06; Ru(s) -2.68 -1.76 0.11; Ru(s) -4.88 -0.29 -0.17; Ru(s) -4.99 -3.04 -0.27; Ru(s) -7.66 -0.22 0.05; Ru(s) -7.70 -3.07 0.04"}}, "run_times": ["a search for a fragment's poses with the learned potential PET-MAD (71 atoms): 569 s on 16 vCPUs (Intel Xeon).", "a search for a step's saddles with the learned potential PET-MAD (71 atoms): 528 s on 16 vCPUs (AMD EPYC).", "rev-vdW-DF2 search for a saddle and its ends in our DFT code, with the learned potential PET-MAD choosing the steps, 2 runs (71 atoms): 918 to 945 s each on 16 vCPUs (Intel Xeon).", "rev-vdW-DF2 relaxation of a slab in our DFT code (56 atoms): 27 s on 16 vCPUs (AMD EPYC).", "rev-vdW-DF2 single point on a slab in our DFT code, with a search for lower electronic states, 3 runs (56 to 71 atoms): 19 to 511 s each on 16 vCPUs (AMD EPYC).", "r²SCAN+rVV10 single point on a slab in our DFT code, with a search for lower electronic states, 2 runs (56 to 71 atoms): 107 to 458 s each on 16 vCPUs (AMD EPYC, Intel Xeon).", "optB88-vdW single point on a slab in our DFT code, with a search for lower electronic states, 2 runs (56 to 71 atoms): 45 to 68 s each on 16 vCPUs (AMD EPYC, Intel Xeon).", "RPBE single point on a slab in our DFT code, with a search for lower electronic states, 2 runs (56 to 71 atoms): 29 to 45 s each on 16 vCPUs (AMD EPYC, Intel Xeon).", "searches for saddles and their ends with a learned potential, and not DFT (71 atoms): 23 s on one shared H100.", "rev-vdW-DF2 force constants of an adsorbate by finite differences in our DFT code, 3 runs (71 atoms): 464 to 1,049 s each on 16 vCPUs (AMD EPYC, Intel Xeon)."]}